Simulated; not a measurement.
{"formula": "ZrTa5Nb4", "space_group": "P4/mmm", "property": "relaxed structure and formation energy", "method": {"name": "r²SCAN", "program": "dft", "known_error": "On alloys and other crystals with few anions or none in our tests, it missed measured formation enthalpies by 0.05 eV per atom and volumes by 1.5% on average. Its competing phases and elements may have used any of our builds. Put on one zero, their energies agreed within 0.13 meV per atom in nine of ten, but about one magnetic run in fifty ended in another state."}, "notes": ["A learned potential took the relaxation's first steps, and DFT finished it. No distortion of lower symmetry was looked for, except any that an order of spins or orbitals brings, so the crystal may be unstable against one.", "The values with spin–orbit coupling rest on a further run, with no atom moved. All the others leave it out.", "The hull is built from a list of measured and predicted phases of these elements, in the same method. Most of those were relaxed by a learned potential and then loosely by DFT, which in a few left the potential's cell as it was.", "In our tests the cohesive energies of 22 transition metals missed by 0.4 eV per atom on average, and a compound carries its elements' errors in proportion.", "The states at the Fermi level are averaged over about 0.1 eV.", "A label such as Ta1 counts that element's sites, in the structure's order.", "The formation energy is relative to ω-Zr (lower in r²SCAN than its usual form), bcc Ta and bcc Nb.", "Our list of phases has no other structure of this formula, so none was compared."], "structure": {"cell": {"a": 3.316, "c": 16.859}, "sites": [["Zr", "1a", 0, 0, 0], ["Ta", "1d", 0.5, 0.5, 0.5], ["Ta", "2h", 0.5, 0.5, 0.1143], ["Ta", "2h", 0.5, 0.5, 0.3039], ["Nb", "2g", 0, 0, 0.206], ["Nb", "2g", 0, 0, 0.4027]], "relaxed_in": "r²SCAN", "before_relaxation": {"source": "a calculated one from the Alexandria database", "space_group": "P4/mmm", "cell": {"a": 3.333, "c": 16.84}, "sites": [["Zr", "1a", 0, 0, 0], ["Ta", "1d", 0.5, 0.5, 0.5], ["Ta", "2h", 0.5, 0.5, 0.113], ["Ta", "2h", 0.5, 0.5, 0.3039], ["Nb", "2g", 0, 0, 0.2054], ["Nb", "2g", 0, 0, 0.4026]]}}, "values": {"formation_energy_eV_per_atom": 0.043, "energy_above_hull_meV_per_atom": 49, "cohesive_energy_eV_per_atom": 7.08, "band_gap_eV": 0.0, "states_at_fermi_level_per_eV_per_atom": 1.29, "unenhanced_sommerfeld_coefficient_mJ_per_K2_per_mol_of_atoms": 3.04, "density_g_per_cm3": 12.25, "volume_Å3_per_atom": 18.54, "magnetic_order": "none", "formation_energy_with_spin_orbit_eV_per_atom": 0.042, "band_gap_with_spin_orbit_eV": 0.0, "states_at_fermi_level_with_spin_orbit_per_eV_per_atom": 1.3, "dimensions_of_bonding": 3, "is_polar": false, "nearest_neighbours_Å": {"Ta–Nb": 2.81, "Zr–Ta": 3.04}, "neighbours": {"Zr": "8 Ta at 3.04 Å, 4 Zr at 3.32 Å and 2 Nb at 3.47 Å", "Ta1": "8 Nb at 2.86 Å and 6 Ta (2 at 3.31 and 4 at 3.32 Å)", "Ta2": "4 Nb at 2.81 Å, 4 Zr at 3.04 Å and 5 Ta (1 at 3.20 and 4 at 3.32 Å)", "Ta3": "8 Nb (4 at 2.87 and 4 at 2.88 Å) and 6 Ta (1 at 3.20, 1 at 3.31 and 4 at 3.32 Å)", "Nb1": "8 Ta (4 at 2.81 and 4 at 2.87 Å), 5 Nb at 3.32 Å and 1 Zr at 3.47 Å", "Nb2": "8 Ta (4 at 2.86 and 4 at 2.88 Å) and 6 Nb (1 at 3.28 and 5 at 3.32 Å)"}, "lowest_mixture_of_other_formulas": [{"formula": "Ta2Nb3", "space_group": "C2/m", "share_of_atoms": 0.667, "formation_energy_eV_per_atom": -0.005, "structure_is_by_analogy": true}, {"formula": "Ta", "space_group": "P-42_1m", "share_of_atoms": 0.233, "formation_energy_eV_per_atom": -0.01, "lies_below_the_elements_reference": true, "structure_is_from": "the Materials Project"}, {"formula": "Zr", "share_of_atoms": 0.1}], "energy_above_that_mixture_meV_per_atom": 49}, "notes_on_the_results": {"notes": ["No lower state came from starting with parallel or opposed spins."]}, "run_times": {"relaxation_and_ground_state": ["The learned potential PET-MAD, first guess at the structure, which DFT may not use (10 atoms): 11 s on 4 vCPUs (AMD EPYC).", "r²SCAN single point, 18 runs (10 atoms): from 16 s (256 k-points, light settings) to 46 s (256 k-points, spin-polarised, light settings) on 4 vCPUs, summing to 8.7 min.", "r²SCAN single point, 2 runs (20 atoms, 128 k-points, spin-polarised, light settings): 16 s each on 16 vCPUs (AMD EPYC).", "r²SCAN relaxation (10 atoms, 256 k-points, 5 steps): 11 s on 16 vCPUs (AMD EPYC).", "r²SCAN single point with band energies (10 atoms, 288 k-points, bands at 141 k-points): 11 s on 16 vCPUs (AMD EPYC).", "r²SCAN single point with density of states (10 atoms, 98 k-points, 784-point k-mesh for the density of states): 19 s on 4 vCPUs (AMD EPYC).", "r²SCAN+SOC single point with density of states (10 atoms, 98 k-points, 784-point k-mesh for the density of states): 21 s on 16 vCPUs (AMD EPYC).", "Together these used 57 vCPU-minutes."]}}